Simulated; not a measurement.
{"property": "capture of carriers at a defect's level", "host": "monoclinic HfO₂", "formula": "HfO2", "space_group": "P2_1/c", "defect": "In on a site of Hf next to a vacancy of O", "symbol": "In_Hf–v_O", "level": "(0/-1)", "lies_on": "site 2 of O's 2 kinds (3 Hf at a mean 2.08 Å in the crystal)", "series": ["Capture at the levels of In_Hf–v_O in monoclinic HfO₂", "Capture at the (0/-1) level of In_Hf in monoclinic HfO₂, alone and with a neighbouring defect", "Capture at the (0/-1) level of v_O in monoclinic HfO₂, alone and with a neighbouring defect"], "method": "Every value is calculated by DFT, and not measured, in our plane-wave PAW DFT code. Each is under its method's name: the screened hybrid HSE06; DD-r²SCAN, which is r²SCAN with a share of 1/ε∞ = 0.22 of unscreened exact exchange; the middle-range hybrid HISS; or plain r²SCAN, whose gap is too narrow. The cell has 144 sites, on r²SCAN's lattice, with one mean-value k-point and smooth cutoffs centred on 510 eV (HSE06 and HISS) and 540 eV (DD-r²SCAN and r²SCAN). Each charge's start came from a search of many sites, shapes and spins in r²SCAN and HSE06, on an earlier build. HSE06 relaxed those starts. To find two states that a downhill path joins, one charge's structure is then given the other charge and relaxed. Each method relaxed both states at those spins, and followed each along the line through the minima, with closed shells kept unpolarised. Lower electronic states were searched for at both minima's structures, and not at the other points. The points take a looser SCF tolerance than the default, which moved a test's energy by under 0.2 meV. Where the carrier leaves its orbital on the defect, the difference of the two curves is extended as a straight line. Levels have Kumagai and Oba's correction (Phys. Rev. B 89, 195205), and count from that method's own band edges. The ions beyond the cell are added, as a second vibration that a point charge displaces, to the relaxation energies, Huang–Rhys factors, light, barriers and cross-sections. Cross-sections follow Alkauskas, Yan and Van de Walle (Phys. Rev. B 90, 075202), on each method's anharmonic curves. All take HSE06's electron–phonon coupling with the bands within 26 meV of the edge, uncorrected for the cell's charge, and a point charge's Sommerfeld factor at HSE06's harmonic mean mass. That analysis is by our own code. There is no spin–orbit coupling, dispersion term, vibrational entropy or narrowing of the gap by vibrations.", "lab_check": {"result": "This kind missed most of the marks that were set before it was compared with measurements. Only its levels passed. The figures are HSE06's, mostly for Si, Ge and GaN, and no gate oxide or silicon nitride was checked.", "levels": "Passed in HSE06 and DD-r²SCAN, and missed in the other two. 55 of 57 were found, and missed by 0.13 eV on average (10% of the gap), and by up to 0.67. DD-r²SCAN's missed by 0.13, HISS's by 0.18 and r²SCAN's by 0.28. Differences within a host missed by 0.14 eV, which is 90% of their mean size, though those over 0.2 eV had the right sign in 93% of pairs. The only three in oxides (Ga₂O₃ and ZnO) were all about 0.4 eV too shallow (34 to 71% of their depth). HSE06's gaps of GaN and AlN are 8% too narrow, and the other hybrids' 5 to 16% too wide. Oxides' gaps may be further off.", "relaxation_energies": "Missed. 20 were too large by 0.17 eV on average (53% of the measured mean), as an offset and not a factor, and the other hybrids' were larger still. In GaN about 0.07 eV of that comes from how the measured ones are defined. Changes within a host were good to 28%, and those over 0.1 eV had the right sign in 96% of pairs. Ten phonon energies were 37% too low, largely as they leave out the ions beyond the cell.", "light": "Missed. All 16 energies were too low, by 0.45 eV on average (17%; DD-r²SCAN's missed by 12% and HISS's by 11%) and by up to 1.3 in ZnO, though changes over 0.2 eV within a host all had the right sign. Ten widths in GaN were within 11% on average, but their order was unreliable.", "cross_sections": "Missed badly. 30 of 44 got a value. The 16 that release under three times their relaxation energy were off by a median factor of 10, and by up to 10⁵. The other 14 were off by a median factor of about 6,000, and by up to 10¹⁰ or more, nearly all too low, as were all 7 at attractive centres.", "barriers": "Missed. The cross-sections' own had a value for only 11, which missed by 0.02 eV on average, or as much as their size. Of the 16 classical barriers on the curves, 8 were under 0.1 eV, and the rest were 0.12 to 2.3 eV. So a high barrier or a small cross-section here doesn't show that the real capture is slow."}, "known_error": "A random sample, of 69 levels of 25 defects, was repeated in HSE06 in a cell about twice as large, at one k-point. In gaps over 2 eV the levels moved by 0.3% of the gap on average, the relaxation energies by 1.5% of their mean and the barriers by 5% of theirs. In narrower gaps those were 1.3%, 7% and 27%, the last mostly in a few cases. Cross-sections typically moved under twofold, but at worst by over 10⁵ (in Ge). By the later, fuller set of those repeats, about one in nine distances between the minima, and one in seven Huang–Rhys factors, moved by 10% or more. Searching 26 crossings in all coordinates changed their barriers by about 20% of their mean, and lowered 5 by over 0.1 eV. In a small cell, VASP's HSE06 repeated 172 sums of the two relaxation energies to 0.3% of their mean in the wider gaps, and to 0.5% in the narrower. In one more it ended in another electronic state, and was 55% higher. A barrier that rests on an extended curve is rough. Searching 61 defects again, with three times the random moves, found a lower state at 7 of their 183 stable charges (4%).", "definitions": "Q is the mass-weighted distance along the straight line from the higher charge's minimum (x = 0) to the lower's (x = 1). A charge's relaxation energy is its energy at the other's structure above its own minimum. Its phonon energy is from the cell's curvature along Q about that minimum, and its Huang–Rhys factor counts the phonons in its relaxation. A barrier on the curves is the least classical energy at which the two states meet, with the carrier at its band's edge. Tunnelling or a crossing off the line can make a real activation energy far lower, and a repulsive centre's field adds to it. Marcus's is (released − λ)²/4λ, for the mean relaxation energy λ, where the two are within twofold. A capture is inverted if it releases more than the final charge's relaxation energy. Light's energies are vertical ones, between the level and that band's edge. They're given where they lie in the gap and both charges keep the carrier on the defect, and don't show that it glows. A width is at half height, for a Gaussian. It takes one vibration along the line for all those in the cell, and so is narrower than they would give wherever soft and stiff ones both take part. A cross-section is for direct capture by many phonons alone, into one final structure, and is the coefficient over √(3kT/m), with the density-of-states mass. It leaves out capture through excited or hydrogen-like states, other vibrations, Auger capture and light, so a real one can be far larger. The carrier is taken to be in its band, though many oxides trap holes by themselves. A host's atom between the sites, with an empty site beside it, has sometimes just swung aside by about 1 Å, with its bonds whole. A small v is a vacancy.", "notes_with_values_in_HSE06_unless_they_name_another_method": ["In this host HSE06 traps a hole with no defect, about 0.11 eV from its band's edge. So a defect binds one only by as much as its level is deeper than that.", "Some of these results are doubtful; see the notes after them."], "band_gap_eV": {"HSE06": 5.72, "DD-r²SCAN": 6.58, "HISS": 6.58, "r²SCAN": 4.59}, "level_above_valence_band_eV": {"HSE06": 3.28, "DD-r²SCAN": 3.82, "HISS": 3.96, "r²SCAN": 2.54}, "distance_between_the_minima_u½Å": {"HSE06": 6.95, "DD-r²SCAN": 6.94, "HISS": 6.98, "r²SCAN": 6.83}, "longest_move_of_an_atom_Å": {"HSE06": 0.62, "DD-r²SCAN": 0.62, "HISS": 0.62, "r²SCAN": 0.61}, "part_of_each_relaxation_energy_from_ions_beyond_the_cell_eV": 0.28, "states": [{"charge": 0, "net_spin_μB": 1, "structure_in_HSE06": "One In lies on a 7-fold site of Hf, with 6 O at 2.11 to 2.50 Å. A 3-fold site of O is empty, 1.87 Å from the In.", "relaxation_energy_eV": {"HSE06": 1.47, "DD-r²SCAN": 1.53, "HISS": 1.6, "r²SCAN": 1.37}, "phonon_energy_meV": {"HSE06": 17, "DD-r²SCAN": 18, "HISS": 18, "r²SCAN": 17}, "Huang_Rhys_factor": {"HSE06": 71.0, "DD-r²SCAN": 73.0, "HISS": 75.0, "r²SCAN": 67.0}}, {"charge": -1, "net_spin_μB": 0, "structure_in_HSE06": "One In lies 0.80 Å from a 7-fold site of Hf, with 4 O at 2.17 to 2.45 Å. A 3-fold site of O is empty, 1.27 Å from the In.", "relaxation_energy_eV": {"HSE06": 1.52, "DD-r²SCAN": 1.54, "HISS": 1.62, "r²SCAN": 1.41}, "phonon_energy_meV": {"HSE06": 18, "DD-r²SCAN": 18, "HISS": 18, "r²SCAN": 17}, "Huang_Rhys_factor": {"HSE06": 74.0, "DD-r²SCAN": 74.0, "HISS": 77.0, "r²SCAN": 69.0}}], "electron_capture": {"reaction": "In_Hf–v_O(0) + e⁻ → In_Hf–v_O(-1)", "centre": "neutral", "energy_released_eV": {"HSE06": 2.44, "DD-r²SCAN": 2.76, "HISS": 2.61, "r²SCAN": 2.05}, "barrier_on_the_curves_eV": {"HSE06": 0.28, "DD-r²SCAN": 0.52, "HISS": 0.32, "r²SCAN": 0.13}, "Marcus's_barrier_eV": {"HSE06": 0.15, "DD-r²SCAN": 0.24, "HISS": 0.16, "r²SCAN": 0.08}, "emitted_light_eV": {"HSE06": 0.92, "DD-r²SCAN": 1.22, "HISS": 1.0, "r²SCAN": 0.64}, "its_width_at_0_K_eV": {"HSE06": 0.44, "DD-r²SCAN": 0.44, "HISS": 0.45, "r²SCAN": 0.43}, "absorbed_light_that_frees_the_carrier_eV": {"HSE06": 3.91, "DD-r²SCAN": 4.29, "HISS": 4.21, "r²SCAN": 3.42}, "doubts_on_the_cross_section": "With the coupling at In_Hf–v_O(0) instead, HSE06 gives 2.7e-18 cm².", "direct_multiphonon_cross_section_at_300_K_cm²": {"HSE06": 4.4e-17, "DD-r²SCAN": 6.8e-19, "HISS": 2.1e-17, "r²SCAN": 9.9e-16}, "its_range_among_the_hybrids_in_decades": 1.8, "in_HSE06": {"coupling_eV_per_u½Å": 0.014, "coupling_taken_at": "In_Hf–v_O(-1)", "Sommerfeld_factor_at_300_K": 1.0, "coefficient_at_300_K_cm³_per_s": 4.2e-10, "cross_section_cm²": {"150 K": 1.8e-17, "450 K": 1e-16}, "its_activation_energy_near_300_K_eV": 0.05}}, "hole_capture": {"reaction": "In_Hf–v_O(-1) + h⁺ → In_Hf–v_O(0)", "centre": "attractive", "energy_released_eV": {"HSE06": 3.28, "DD-r²SCAN": 3.82, "HISS": 3.96, "r²SCAN": 2.54}, "barrier_on_the_curves_eV": {"HSE06": 1.0, "DD-r²SCAN": 1.58, "HISS": 1.59, "r²SCAN": 0.43}, "Marcus's_barrier_eV": {"HSE06": 0.53, "DD-r²SCAN": 0.85, "HISS": 0.86, "r²SCAN": 0.24}, "emitted_light_eV": {"HSE06": 1.81, "DD-r²SCAN": 2.29, "HISS": 2.36, "r²SCAN": 1.17}, "its_width_at_0_K_eV": {"HSE06": 0.46, "DD-r²SCAN": 0.47, "HISS": 0.47, "r²SCAN": 0.45}, "absorbed_light_that_frees_the_carrier_eV": {"HSE06": 4.8, "DD-r²SCAN": 5.36, "HISS": 5.58, "r²SCAN": 3.95}, "doubts_on_the_cross_section": "An attractive centre often captures much faster through its hydrogen-like states.", "direct_multiphonon_cross_section_at_300_K_cm²": {"HSE06": 5.8e-23, "DD-r²SCAN": "under 1e-24", "HISS": "under 1e-24", "r²SCAN": 1.5e-18}, "in_HSE06": {"coupling_eV_per_u½Å": 0.0026, "coupling_taken_at": "In_Hf–v_O(0)", "Sommerfeld_factor_at_300_K": 15.0, "coefficient_at_300_K_cm³_per_s": 3.8e-16, "cross_section_cm²": {"150 K": 4.1e-24, "450 K": 7.5e-22}, "its_activation_energy_near_300_K_eV": 0.14}}, "agreement_between_methods": {"the_level_lies": {"in the gap's upper half": "HSE06, DD-r²SCAN, HISS and r²SCAN"}, "the_lower_barrier_on_the_curves_is": {"the electron's": "HSE06, DD-r²SCAN, HISS and r²SCAN"}, "the_electron's_capture_is": {"inverted": "HSE06, DD-r²SCAN, HISS and r²SCAN"}, "the_hole's_capture_is": {"inverted": "HSE06, DD-r²SCAN, HISS and r²SCAN"}, "range_of_λ_among_the_hybrids_as_percent_of_its_mean": 8}, "atoms_in_HSE06": {"orbital_that_takes_the_carrier": "By Löwdin's projections at x = 0.5 and one k-point, which can make like atoms differ, it has 39% on In1 (mostly s), 13% on Hf1 (mostly d), 11% on Hf2 (mostly d) and 7% on O3 (mostly p), and 2% on the half of the atoms that is furthest from the defect.", "bonds_and_near_distances_that_change_most_Å_from_0_to_-1": ["O5–In1 2.315 → 3.074", "Hf1–In1 3.852 → 3.183", "O7–In1 2.502 → 3.014", "Hf2–In1 3.253 → 2.940", "O4–In1 2.280 → 2.454", "O3–In1 2.200 → 2.333", "Hf3–O5 2.196 → 2.114", "O11–Hf1 2.089 → 2.153", "Hf2–Hf1 3.636 → 3.573"], "shortest_distances_between_a_vacancy's_neighbours_Å": ["Hf–In 3.25 → 2.94 (3.31 in the perfect crystal)", "Hf–In 3.85 → 3.18 (3.91 in the perfect crystal)", "Hf–Hf 3.64 → 3.57 (3.41 in the perfect crystal)"], "columns": "atom | place at x = 0, in Å from the defect's middle | move to x = 1, in Å | moments at x = 0 and 1, in μB | Bader charges likewise", "nearest_atoms": ["In1 | 0.79 0.48 0.12 | -0.51 -0.34 0.07 | 0.30 0.00 | 1.55 0.96", "O1 | -0.27 2.12 0.90 | 0.04 0.01 -0.01 | 0.04 0.00 | -1.33 -1.34", "Hf1 | -2.03 -2.09 0.64 | 0.03 0.05 -0.03 | 0.16 0.00 | 2.67 2.65", "O2 | 1.62 -0.89 1.60 | -0.01 0.00 0.03 | 0.04 0.00 | -1.37 -1.38", "O3 | 0.14 1.24 -1.84 | 0.02 -0.01 -0.03 | 0.07 0.00 | -1.34 -1.34", "Hf2 | -1.55 0.23 -2.12 | 0.01 -0.01 0.00 | 0.15 0.00 | 2.67 2.65", "O4 | 2.05 -1.01 -1.06 | 0.00 0.00 0.01 | 0.02 0.00 | -1.39 -1.39", "O5 | 2.50 1.71 -0.85 | 0.12 0.08 -0.08 | 0.00 0.00 | -1.40 -1.38", "O6 | -2.90 -0.95 -0.97 | -0.07 0.00 -0.04 | 0.03 0.00 | -1.45 -1.44", "O7 | 2.11 1.69 1.86 | 0.06 0.05 0.05 | 0.00 0.00 | -1.39 -1.38", "O8 | -1.18 -1.26 2.39 | -0.03 -0.06 0.07 | 0.02 0.00 | -1.38 -1.38", "O9 | -0.38 -1.35 -2.67 | 0.00 0.00 -0.03 | 0.01 0.00 | -1.38 -1.38", "O10 | -0.23 -2.99 0.80 | 0.00 -0.02 0.03 | 0.01 0.00 | -1.38 -1.38", "Hf3 | 3.56 0.18 -2.01 | -0.03 0.02 0.02 | 0.00 0.00 | 2.78 2.78", "O11 | -3.03 -3.52 1.79 | 0.00 -0.01 -0.01 | 0.01 0.00 | -1.40 -1.40"]}, "curves_in_HSE06": {"columns": "x | Q in u½Å | the cell's energy in eV above its own minimum, of In_Hf–v_O(0) | of In_Hf–v_O(-1). Brackets mark a point that the curve leaves out, as one charge's electrons are changing their state there or before it, and a dash one that wasn't obtained.", "points": ["-0.79 | -5.49 | 2.688 | 5.249", "-0.65 | -4.51 | 1.479 | 3.872", "-0.49 | -3.39 | 0.669 | 2.826", "-0.32 | -2.20 | 0.230 | 2.098", "0.00 | 0.00 | 0.000 | 1.234", "0.17 | 1.16 | 0.041 | 0.901", "0.33 | 2.32 | 0.148 | 0.614", "0.50 | 3.47 | 0.313 | 0.370", "0.67 | 4.63 | 0.536 | 0.176", "0.83 | 5.79 | 0.823 | 0.047", "1.00 | 6.95 | 1.182 | 0.000", "1.29 | 8.98 | 2.017 | 0.170", "1.54 | 10.72 | 2.963 | 0.628", "1.79 | 12.42 | 4.151 | 1.430", "2.03 | 14.09 | (5.634) | 2.641"]}, "repeats": {"HSE06_in_96_sites_at_one_k_point": {"level_above_valence_band_eV": 3.27, "distance_u½Å": 6.81, "relaxation_energies_eV": [1.46, 1.5], "barriers_eV": {"electron": 0.29, "hole": 0.96}, "sum_of_that_cell's_own_two_relaxation_energies_at_those_structures_eV": {"HSE06 in our DFT code": 2.312, "HSE06 in VASP 6.6.1, at 600 eV": 2.306, "the RPA on HSE06's orbitals, in our DFT code, for which one k-point is rough, above all in a narrow gap": 2.343}}, "HSE06_in_288_sites_at_one_k_point": {"level_above_valence_band_eV": 3.29, "distance_u½Å": 6.97, "relaxation_energies_eV": [1.47, 1.51], "barriers_eV": {"electron": 0.3, "hole": 1.06}, "cross_sections_at_300_K_cm²": {"electron": 2.2e-17, "hole": 1.6e-23}}}, "host_crystal": {"primitive_cell_Å": ["5.1136 0.0000 -0.0068", "0.0000 5.1816 0.0000", "-0.8647 0.0000 5.2237"], "supercell_matrix": [[-1, 2, -1], [1, 2, 1], [2, -1, -1]], "nearest_image_Å": 12.4, "means_over_directions_in_r²SCAN": {"optical_permittivity": 4.55, "static_permittivity": 17.6, "mean_longitudinal_optical_phonon_meV": 83}, "masses_of_one_band_and_valley_in_HSE06": {"electron": {"density_of_states": 1.6, "harmonic_mean": 1.3}, "hole": {"density_of_states": 3.1, "harmonic_mean": 2.7}}}, "notes_on_the_results": {"notes_with_values_in_HSE06_unless_they_name_another_method": ["In_Hf–v_O(0) is never the lowest charge (a negative U), by at least 0.26 eV: +1 and -1 are equal at 3.54 eV from the valence band's edge.", "In HSE06, DD-r²SCAN, HISS and r²SCAN an atom moves by over 0.6 Å, so one straight vibration describes the change only roughly."]}, "run_times": ["HSE06 relaxation and search for lower electronic states in our DFT code, 3 runs (143 atoms): 31 s each on one H200.", "HSE06 in our DFT code: both charges' relaxations, the points of both curves, and the searches for lower electronic states, 3 runs (95 to 287 atoms): 139 to 854 s each on one H200.", "HSE06 relaxation of the perfect supercell, and band edges in the primitive cell, in our DFT code, 3 runs (96 to 288 atoms): 12 to 42 s each on one H200.", "HSE06 electron–phonon couplings with the band edges in our DFT code, 2 runs (143 to 287 atoms): 148 to 600 s each on one H200.", "DD-r²SCAN in our DFT code: both charges' relaxations, the points of both curves, and the searches for lower electronic states (143 atoms): 323 s on one H200.", "DD-r²SCAN relaxation of the perfect supercell, and band edges in the primitive cell, in our DFT code (144 atoms): 17 s on one H200.", "HISS in our DFT code: both charges' relaxations, the points of both curves, and the searches for lower electronic states (143 atoms): 332 s on one H200.", "HISS relaxation of the perfect supercell, and band edges in the primitive cell, in our DFT code (144 atoms): 49 s on one H200.", "r²SCAN in our DFT code: both charges' relaxations, the points of both curves, and the searches for lower electronic states (143 atoms): 995 s on 32 vCPUs (AMD EPYC).", "r²SCAN relaxation of the perfect supercell, and band edges in the primitive cell, in our DFT code (144 atoms): 20 s on 32 vCPUs (AMD EPYC).", "two points in the RPA on HSE06's orbitals in our DFT code, in the small cell, 2 runs (95 atoms): 275 to 425 s each on one H200."]}